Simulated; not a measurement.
{"formula": "Mg3CdTe4", "space_group": "P-43m", "property": "point defect", "of": {"defect": "N on Te's site"}, "method": {"name": "HSE06 supercell at one k-point, with the atoms relaxed from where r²SCAN+rVV10 left them after a search in PBEsol, and corrected for its size, with r²SCAN+rVV10's changes of energy in a larger supercell of 96 atoms", "program": "VASP 6.6.1, with our DFT code for the band gap and the permittivities, and pydefect 0.10.1 for the correction", "known_error": "Only two deep acceptors' levels were checked, which were 0.06 and 0.13 eV deeper than measured; it binds localised holes less deeply than our study in r²SCAN, by up to 2 eV in the widest gaps; those tests had no larger supercell and no relaxation in the hybrid."}, "notes": ["Charges from +3 to −1 were calculated, in a supercell of 48 atoms whose images lie 11.2 Å apart. There, at one mean-value k-point, away from Γ, VASP relaxed 23 defect structures with PBEsol, and then, with r²SCAN+rVV10, the best at each charge that the defect held. A relaxation stops, often at its first step in the second functional, once it is predicted to gain under 4 meV more in the first or 8 meV in the second, and that gain is counted. One that runs out of steps may have up to 50 meV left. The size correction (after Kumagai and Oba) uses a static permittivity of 7.9.", "Only the nearest neighbours are listed, so longer bonds may be left out.", "The remaining notes are on the crystal's structure and ground state.", "The gap in r²SCAN+rVV10 is typically 20 to 30% too narrow, by our tests.", "With spin–orbit coupling a gap in r²SCAN+rVV10 is usually too narrow, so it needn't be nearer the real one than the gap without."], "caution": "Some of these results are doubtful; see the notes after them.", "structure": {"cell": {"a": 6.458}, "sites": [["Mg", "3c", 0, 0.5, 0.5], ["Cd", "1a", 0, 0, 0], ["Te", "4e", 0.253, 0.253, 0.253]], "relaxed_in": "r²SCAN+rVV10", "starting_structure": "an ordered model of a disordered alloy, made by putting other elements into a structure from the Materials Project or the Crystallography Open Database and relaxing it with the learned potential PET-OMat"}, "values": {"host_band_gap_eV": 2.75, "stable_charges": null, "transition_levels": [{"charges": "+3/+1", "above_valence_band_eV": null, "below_conduction_band_eV": null}, {"charges": "+1/-1", "above_valence_band_eV": null, "below_conduction_band_eV": null}]}, "ground_state": {"method": "r²SCAN+rVV10", "program": "our DFT code", "energy_above_hull_meV_per_atom": 2, "magnetic_order": "none"}, "notes_on_the_results": {"notes": ["VASP then relaxed the perfect cell and six of the defect's structures in HSE06, on the same lattice but without dispersion forces. The perfect cell's atoms hardly moved. The valence-band top is the perfect cell's highest level, moved by r²SCAN's step from its k-point to the true top, and the gap of 2.8 eV is HSE06's by our DFT code. These values leave out spin–orbit coupling, which narrows the ground state's gap by 0.26 eV.", "With r²SCAN+rVV10, VASP also relaxed the states that are stable or nearly so in a larger supercell, of 96 atoms whose images lie 15.8 Å apart, and corrected them likewise. That changed their energies by +0.02 eV at +1, −0.06 eV at 0 and −0.06 eV at −1. HSE06 wasn't run in that cell, and its energies at those charges are given the same changes.", "As the Fermi level rises through the gap, the defect's charge seems to go from +3 to +1, then −1. (+3/+1) isn't settled, and came out 0.15 eV above the valence-band top and 2.61 eV below the conduction-band bottom. It takes more than one electron at once (negative U), and there the charge +2 lies 0.23 eV higher. (+1/−1) isn't settled: at a charge of 0, the study in r²SCAN, with self-interaction taken out, traps its hole, and the hybrid binds it less than that study does, and by under 0.6 eV if at all, starting from a structure from that study. Whatever that state's energy, the charges +1 and −1 cross 0.35 eV above the valence-band top and 2.40 eV below the conduction-band bottom, so the acceptor level is at least that deep. The charge of +1 may not be stable at all, since the state at a charge of 0 may lie lower.", "Counting from the valence-band top, the study from r²SCAN+rVV10's energies, in the same gap, has (0/−1) at 0.38 eV. That study's energy at a charge of 0 isn't plain r²SCAN's, whose self-interaction tends to spread a carrier. The trapped hole's energy is taken from its orbital, as calculated in the same structure without that carrier.", "At a charge of −1, it has 3 Mg at 2.04 Å and 1 Cd at 2.22 Å, where Te had 3 Mg at 2.79 Å and 1 Cd at 2.83 Å, and 3 Mg atoms have moved 0.7 Å towards the defect's site. At a charge of +1, it has 3 Mg at 2.09 Å and 1 Te at 2.18 Å, where Te had 3 Mg at 2.79 Å and 1 Cd at 2.83 Å (of which 1 Cd is now 4.83 Å away), and lies 1.3 Å off the site, and one Te atom has moved 1.2 Å towards the defect's site. At a charge of +3, it has 1 Te at 2.08 Å and 3 Mg at 2.09 to 2.13 Å, where Te had 3 Mg at 2.79 Å and 1 Cd at 2.83 Å (of which 1 Cd is now 4.56 Å away), and lies 1.0 Å off the site, and one Te atom has moved 1.9 Å towards the defect's site.", "The defect's own relaxation in HSE06 gained 0.04 eV at +3, 0.02 eV at +2, 0.00 eV at +1 and 0.00 eV at −1. With self-interaction taken out, the study in r²SCAN traps a hole 0.38 eV from the valence-band top, at a charge of 0. Methods can differ by half an eV or more on such a carrier, even on one structure.", "At a charge of +3 at least one starting structure didn't settle, or rearranged the whole cell, and is left out. That near the valence-band top, and at so high a charge, (+3/+1) may not lie in the gap at all, given the error of the correction for the cell's size.", "These further numbers aren't settled. A state at a charge of 0 isn't counted, since a carrier is bound less than in r²SCAN with its self-interaction taken out. If it is counted, then by HSE06's own states, at +3, +2, +1, 0 and −1, the metastable (0/−1) lies 0.15 eV above the valence-band top.", "No starting structure put a second hole into the first one's distortion, so a state with two may lie lower than any here, which would deepen its level or add one.", "HSE06 often makes so wide a gap too narrow, by a few tenths of an eV or, in the widest, by over 2 eV, so levels may lie further from one edge or both than is given, and one just inside the true gap may be missed."]}, "run_times": {"this_property": ["Our DFT code, r²SCAN single point, 2 runs (8 atoms): 12 s (32 k-points) and 12 s (128 k-points) on 4 vCPUs (Intel Xeon).", "Our DFT code, r²SCAN single point with band energies, 3 runs (8 atoms): from 7 s (5×5×5 k-mesh, bands at 4 k-points) to 13 s (32 k-points, bands at 19 k-points) on 4 vCPUs (Intel Xeon), summing to 28 s.", "Our DFT code, HSE06 single point (8 atoms, 32 k-points): 16 s on 16 vCPUs (AMD EPYC).", "Our DFT code, r²SCAN DFPT Γ-point phonons, permittivity and Born charges with their ground state (8 atoms, 54 k-points, further k-points of its own for the field's response): 99 s on 4 vCPUs (Intel Xeon 6975P-C).", "pydefect, finite-size charge corrections, 40 runs: 2 to 4 s each on 4 vCPUs, summing to 1.7 min.", "Its runs, timed or not, include those on the perfect crystal, and the semilocal search for the defect's structures."]}}